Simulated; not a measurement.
{"formula": "ZrO2", "space_group": "P2_1/c", "property": "the elastic constants, and the bulk, shear and Young's moduli", "method": {"name": "small strains, starting from the crystal as relaxed in BEEF-vdW", "program": "VASP 6.6.1", "run_in": "BEEF-vdW", "as_run": ["VASP strained the relaxed crystal, in BEEF-vdW."], "by_quantity": ["bulk modulus: BEEF-vdW, Hill's mean"], "in_general": "The cell is strained slightly along each independent direction, its atoms are relaxed, and the elastic constants are read from the stresses, in the ground state's own method and magnetic order. The moduli are Hill's means for a dense polycrystal at 0 K. They say how a perfect crystal gives at first, and nothing of when it yields or breaks. Our DFT code, VASP or ABINIT gives the forces and stresses, and our own scripts fit the constants to them. Outside our DFT code they also relax the atoms, and they correct VASP's stress for its cutoff."}, "notes": ["VASP strained the relaxed crystal, in BEEF-vdW."], "structure": {"cell": {"a": 5.198, "b": 5.255, "c": 5.397, "beta": 99.35}, "sites": [["Zr", "4e", 0.2248, 0.0426, 0.2896], ["O", "4e", 0.0495, 0.7432, 0.5257], ["O", "4e", 0.4337, 0.1727, 0.6508]], "relaxed_in": "BEEF-vdW", "starting_structure": "a measured one from the Crystallography Open Database"}, "values": {"bulk_modulus_in_GPa": 180, "shear_modulus_in_GPa": 83, "Young's_modulus_in_GPa": 215}, "notes_on_the_results": {"notes": ["Elastic constants in GPa (atoms relaxed under strains of about 1%, x along a and y in the plane of a and b): C₁₁ = 306, C₁₂ = 152, C₁₃ = 90.1, C₂₂ = 342, C₂₃ = 147, C₃₃ = 245, C₄₄ = 70.0, C₅₅ = 78.9, C₆₆ = 113, C₁₅ = 39.4, C₂₅ = −1.3, C₃₅ = −4.9, C₄₆ = −7.7.", "A polycrystal, by Hill's mean: bulk modulus 180 GPa, shear modulus 82.5 GPa, Young's modulus 215 GPa, Poisson's ratio 0.30."]}, "run_times": {"this_calculation": ["The learned potential PET-OMat, finite-difference Hessian to precondition DFT's relaxation, 9 runs (12 atoms): 12 to 16 s each on 4 vCPUs (AMD EPYC), summing to 2.0 min.", "VASP, BEEF-vdW relaxation in a fixed cell for the elastic constants, 9 runs (12 atoms, 126 k-points): from 2.1 min to 5.2 min (both of those: 3 steps) on 16 vCPUs, summing to 33 min.", "Together these used 8.9 vCPU-hours."]}}